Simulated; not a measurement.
{"pair": "Pd–Ba", "atomic_numbers": [46, 56], "series": ["Short-range repulsion between Pd and another atom", "Short-range repulsion between Ba and another atom"], "about": "The energy of two neutral atoms as they're pushed together, over that of the separate atoms in the same method. It sets how an ion scatters and slows in plasma etching, sputtering and implantation. Each value is that of the lowest electronic state found with the nuclei at rest. A real collision can be too fast to stay in that state, and can eject electrons, and in a solid the neighbours change the last few eV.", "method": "All-electron calculations in PySCF, spin-unrestricted, with scalar relativity (spin-free X2C), Gaussian nuclei, density fitting and no spin–orbit coupling. The basis is Dyall's uncontracted all-electron triple-zeta one, to which we added even-tempered diffuse functions, and d and f functions in its gaps. It has no counterpoise correction. Of the functionals, r²SCAN is the main one, and only ωB97M-V has a term for dispersion.", "search": "At each distance r²SCAN searched the spins and the numbers of filled σ, π, δ and φ orbitals, in the like double-zeta basis, with real orbitals and the symmetry C2v. It moved one electron at a time, tried the neighbouring distances' configurations and orbitals, and tried opposite spins on the two atoms. The other methods ranked up to twelve of its configurations within 2 eV of its lowest, in that basis. Its own lowest few and each of theirs were then run in the triple-zeta basis, where each method gives its lowest. They all start from r²SCAN's orbitals, so they can miss a state that it puts higher or lacks, as where Hartree–Fock would part the two spins further, or slide into another of the same symmetry. No solution's stability was tested, so one may be a saddle point, and too high. For each free atom, up to eight within 2 eV were run in every method. A d-block atom was also run from every high-spin filling of its s and d orbitals, and of their hybrids. Under about 100 eV, Hartree–Fock then made a like search of its own for the pair, and gives the lower of its two results. MP2 and CCSD(T) weren't run on that search's states.", "correlated_methods": "CCSD(T) is unrestricted MP2 in the triple-zeta basis, plus the difference between CCSD(T) and MP2 in the double-zeta one, without its highest empty orbitals. For the pair it's the lowest over the configurations that are lowest in r²SCAN, ωB97M-V or MP2. A run with an amplitude over 0.6 has broken down, and isn't counted, for the pair or for an atom. CCSD(T) also needs the same Hartree–Fock determinant in both bases. So under 100 eV it isn't given where a jump in the difference between their MP2 correlation energies suggests otherwise, as at about 0.2% of points. MP2 and CCSD(T) correlate the outer 26 of the 102 electrons, and are given only at distances where a gap still lies between those and the rest. In MP2 tests of four heavy pairs that freeze shallow shells, that raised the repulsion by up to 4% at 20 to 110 eV, and by up to 16% at a few eV.", "formulas": "ZBL, Kr–C and Molière aren't calculations of this pair. They're the general screened Coulomb formulas that simulators of sputtering and implantation use, with the last two on Firsov's screening length, as in SDTrimSP's manual (Mutzke et al., report IPP 2019-02).", "numerical_checks": "A sample of 89 pairs was searched again, about twice as widely. Atoms with open d shells are the hardest to search, and there is one such atom in 39 of those pairs, and two in 14. Of the sample's 1845 distances, the second search was over 0.05 eV lower at 5 (at worst by 0.08 eV, for Mg–La at 2.2 Å, or 4% of its energy of 2.11 eV), and the first at 4 (at worst by 0.12 eV, for Br–Zr at 2 Å, or 7.1% of its energy of -1.67 eV). At 24 test geometries of 12 pairs, a much finer grid, exact integrals on the same density, and dropping fewer nearly dependent functions each moved r²SCAN's repulsion by at most 0.004 eV, and at most 0.7%.", "lab_check": "This sort of pair hasn't been checked against measurements, which we have only for pairs of noble gases. Pairs of noble gases missed our check against 26 curves of 14 pairs, which were fitted to the scattering of fast beams between 1954 and 1974, and mostly come from one review (Leonas, Sov. Phys. Usp. 15, 266 (1973)). At the middles of those curves, from 0.4 to 78 eV, r²SCAN's closest approach is off by a mean 5.4% (the mark was 5%, the signed mean is +3.7% and the worst 13%), CCSD(T)'s by 5.4% and the ZBL formula's by 9.7%. In its changes between pairs, of a mean 0.61 Å, r²SCAN is off by 21% (the mark was a third), with the right sign in 219 of the 222 over 0.1 Å.", "doubts": ["Some of these results are doubtful; see the notes after them."], "free_atoms_in_r²SCAN": {"Pd": {"spin": 0, "highest_filled_level_eV": -4.03}, "Ba": {"spin": 0, "highest_filled_level_eV": -3.21}}, "energies_eV": [{"distance_Å": 0.35, "r²SCAN": 9333.3, "LDA": 9309.0, "PBE0": 9328.7, "ωB97M-V": 9334.4, "Hartree–Fock": 9348.5, "ZBL": 9814.3, "Kr–C": 9031.8, "Molière": 10225.0}, {"distance_Å": 0.4, "r²SCAN": 6487.5, "LDA": 6468.2, "PBE0": 6485.1, "ωB97M-V": 6489.8, "Hartree–Fock": 6503.6, "ZBL": 6764.6, "Kr–C": 6180.3, "Molière": 7317.6}, {"distance_Å": 0.45, "r²SCAN": 4688.5, "LDA": 4671.1, "PBE0": 4687.2, "ωB97M-V": 4691.4, "Hartree–Fock": 4707.9, "ZBL": 4794.4, "Kr–C": 4342.8, "Molière": 5348.9}, {"distance_Å": 0.5, "r²SCAN": 3465.0, "LDA": 3449.1, "PBE0": 3464.2, "ωB97M-V": 3468.3, "Hartree–Fock": 3486.0, "ZBL": 3475.6, "Kr–C": 3119.3, "Molière": 3971.1}, {"distance_Å": 0.6, "r²SCAN": 1943.8, "LDA": 1931.8, "PBE0": 1944.3, "ωB97M-V": 1948.1, "Hartree–Fock": 1965.1, "MP2": 1953.3, "CCSD(T)": 1956.1, "ZBL": 1925.1, "Kr–C": 1696.0, "Molière": 2262.2}, {"distance_Å": 0.7, "r²SCAN": 1127.4, "LDA": 1117.7, "PBE0": 1128.1, "ωB97M-V": 1131.1, "Hartree–Fock": 1144.7, "MP2": 1133.4, "CCSD(T)": 1136.4, "ZBL": 1124.0, "Kr–C": 972.4, "Molière": 1328.9}, {"distance_Å": 0.8, "r²SCAN": 695.6, "LDA": 687.9, "PBE0": 696.6, "ωB97M-V": 699.2, "Hartree–Fock": 710.5, "MP2": 700.7, "CCSD(T)": 702.0, "ZBL": 682.5, "Kr–C": 579.3, "Molière": 797.5}, {"distance_Å": 0.9, "r²SCAN": 437.4, "LDA": 431.0, "PBE0": 438.1, "ωB97M-V": 440.4, "Hartree–Fock": 450.6, "MP2": 441.5, "CCSD(T)": 443.5, "ZBL": 427.5, "Kr–C": 354.9, "Molière": 486.4}, {"distance_Å": 1.0, "r²SCAN": 271.1, "LDA": 266.5, "PBE0": 271.9, "ωB97M-V": 273.6, "Hartree–Fock": 281.5, "MP2": 274.1, "CCSD(T)": 275.8, "ZBL": 274.8, "Kr–C": 221.9, "Molière": 300.3}, {"distance_Å": 1.1, "r²SCAN": 167.7, "LDA": 164.3, "PBE0": 168.5, "ωB97M-V": 169.8, "Hartree–Fock": 175.6, "MP2": 170.2, "CCSD(T)": 171.3, "ZBL": 180.7, "Kr–C": 140.9, "Molière": 187.3}, {"distance_Å": 1.2, "r²SCAN": 104.0, "LDA": 101.5, "PBE0": 104.8, "ωB97M-V": 105.9, "Hartree–Fock": 110.3, "MP2": 106.0, "CCSD(T)": 106.9, "ZBL": 121.3, "Kr–C": 90.57, "Molière": 117.8}, {"distance_Å": 1.3, "r²SCAN": 64.61, "LDA": 62.6, "PBE0": 65.37, "ωB97M-V": 66.34, "Hartree–Fock": 69.92, "MP2": 66.09, "CCSD(T)": 66.88, "ZBL": 82.9, "Kr–C": 58.74, "Molière": 74.63}, {"distance_Å": 1.4, "r²SCAN": 39.82, "LDA": 38.17, "PBE0": 40.58, "ωB97M-V": 41.47, "Hartree–Fock": 44.48, "MP2": 40.89, "CCSD(T)": 41.65, "ZBL": 57.63, "Kr–C": 38.37, "Molière": 47.55}, {"distance_Å": 1.5, "r²SCAN": 23.98, "LDA": 22.57, "PBE0": 24.74, "ωB97M-V": 25.59, "Hartree–Fock": 28.2, "MP2": 24.74, "CCSD(T)": 25.5, "ZBL": 40.68, "Kr–C": 25.22, "Molière": 30.45}, {"distance_Å": 1.6, "r²SCAN": 13.75, "LDA": 12.51, "PBE0": 14.51, "ωB97M-V": 15.36, "Hartree–Fock": 17.67, "MP2": 14.28, "CCSD(T)": 15.06, "ZBL": 29.11, "Kr–C": 16.66, "Molière": 19.59}, {"distance_Å": 1.8, "r²SCAN": 2.885, "LDA": 1.898, "PBE0": 3.687, "ωB97M-V": 4.542, "Hartree–Fock": 6.455, "MP2": 3.204, "CCSD(T)": 3.932, "ZBL": 15.45, "Kr–C": 7.361, "Molière": 8.198}, {"distance_Å": 2.0, "r²SCAN": -1.454, "LDA": -2.277, "PBE0": -0.634, "ωB97M-V": 0.222, "Hartree–Fock": 1.94, "MP2": -1.109, "CCSD(T)": -0.561, "ZBL": 8.53, "Kr–C": 3.295, "Molière": 3.474}, {"distance_Å": 2.2, "r²SCAN": -3.007, "LDA": -3.709, "PBE0": -2.198, "ωB97M-V": -1.372, "Hartree–Fock": 0.229, "MP2": -2.501, "CCSD(T)": -2.205, "ZBL": 4.851, "Kr–C": 1.49, "Molière": 1.487}], "closest_approach": {"about": "The turning point of a head-on collision with that energy in the centre-of-mass frame, by interpolating each method's energies.", "values": [{"energy_eV": 1, "distance_Å": {"r²SCAN": 1.865, "LDA": 1.83, "PBE0": 1.9, "ωB97M-V": 1.946, "Hartree–Fock": 2.075, "MP2": 1.877, "CCSD(T)": 1.906, "ZBL": 2.8, "Kr–C": 2.301, "Molière": 2.294}, "formulas'_errors_in_%_of_r²SCAN's_distance": {"ZBL": 50.1, "Kr–C": 23.4, "Molière": 23.0}, "of_the_methods_but_Hartree–Fock": {"spread_in_%_of_r²SCAN's_distance": 6.2, "against_ZBL": "all stop the atoms closer together"}}, {"energy_eV": 3, "distance_Å": {"r²SCAN": 1.796, "LDA": 1.768, "PBE0": 1.822, "ωB97M-V": 1.852, "Hartree–Fock": 1.936, "MP2": 1.806, "CCSD(T)": 1.829, "ZBL": 2.377, "Kr–C": 2.023, "Molière": 2.034}, "formulas'_errors_in_%_of_r²SCAN's_distance": {"ZBL": 32.3, "Kr–C": 12.6, "Molière": 13.2}, "of_the_methods_but_Hartree–Fock": {"spread_in_%_of_r²SCAN's_distance": 4.7, "against_ZBL": "all stop the atoms closer together"}}, {"energy_eV": 10, "distance_Å": {"r²SCAN": 1.651, "LDA": 1.634, "PBE0": 1.663, "ωB97M-V": 1.677, "Hartree–Fock": 1.716, "MP2": 1.657, "CCSD(T)": 1.67, "ZBL": 1.945, "Kr–C": 1.725, "Molière": 1.754}, "formulas'_errors_in_%_of_r²SCAN's_distance": {"ZBL": 17.8, "Kr–C": 4.5, "Molière": 6.3}, "of_the_methods_but_Hartree–Fock": {"spread_in_%_of_r²SCAN's_distance": 2.6, "against_ZBL": "all stop the atoms closer together"}}, {"energy_eV": 30, "distance_Å": {"r²SCAN": 1.457, "LDA": 1.447, "PBE0": 1.462, "ωB97M-V": 1.468, "Hartree–Fock": 1.487, "MP2": 1.462, "CCSD(T)": 1.467, "ZBL": 1.591, "Kr–C": 1.458, "Molière": 1.503}, "formulas'_errors_in_%_of_r²SCAN's_distance": {"ZBL": 9.2, "Kr–C": 0.1, "Molière": 3.2}, "of_the_methods_but_Hartree–Fock": {"spread_in_%_of_r²SCAN's_distance": 1.4, "against_ZBL": "all stop the atoms closer together"}}, {"energy_eV": 100, "distance_Å": {"r²SCAN": 1.208, "LDA": 1.203, "PBE0": 1.21, "ωB97M-V": 1.212, "Hartree–Fock": 1.221, "MP2": 1.212, "CCSD(T)": 1.214, "ZBL": 1.25, "Kr–C": 1.177, "Molière": 1.236}, "formulas'_errors_in_%_of_r²SCAN's_distance": {"ZBL": 3.5, "Kr–C": -2.6, "Molière": 2.3}, "of_the_methods_but_Hartree–Fock": {"spread_in_%_of_r²SCAN's_distance": 0.9, "against_ZBL": "all stop the atoms closer together"}}, {"energy_eV": 300, "distance_Å": {"r²SCAN": 0.979, "LDA": 0.975, "PBE0": 0.979, "ωB97M-V": 0.981, "Hartree–Fock": 0.987, "MP2": 0.981, "CCSD(T)": 0.982, "ZBL": 0.98, "Kr–C": 0.935, "Molière": 1.0}, "formulas'_errors_in_%_of_r²SCAN's_distance": {"ZBL": 0.1, "Kr–C": -4.4, "Molière": 2.2}, "of_the_methods_but_Hartree–Fock": {"spread_in_%_of_r²SCAN's_distance": 0.7, "against_ZBL": "they disagree on the sign"}}, {"energy_eV": 1000, "distance_Å": {"r²SCAN": 0.724, "LDA": 0.722, "PBE0": 0.724, "ωB97M-V": 0.725, "Hartree–Fock": 0.727, "MP2": 0.725, "CCSD(T)": 0.726, "ZBL": 0.723, "Kr–C": 0.695, "Molière": 0.755}, "formulas'_errors_in_%_of_r²SCAN's_distance": {"ZBL": -0.2, "Kr–C": -4.0, "Molière": 4.3}, "of_the_methods_but_Hartree–Fock": {"spread_in_%_of_r²SCAN's_distance": 0.5, "against_ZBL": "they disagree on the sign"}}, {"energy_eV": 3000, "distance_Å": {"r²SCAN": 0.524, "LDA": 0.523, "PBE0": 0.524, "ωB97M-V": 0.524, "Hartree–Fock": 0.525, "ZBL": 0.524, "Kr–C": 0.506, "Molière": 0.549}, "formulas'_errors_in_%_of_r²SCAN's_distance": {"ZBL": -0.1, "Kr–C": -3.5, "Molière": 4.7}, "of_the_methods_but_Hartree–Fock": {"spread_in_%_of_r²SCAN's_distance": 0.2, "against_ZBL": "they disagree on the sign"}}]}, "momentum_transfer_cross_section": {"about": "The classical scattering integral of 1 − cos θ over the impact area, at that energy in the centre-of-mass frame, by our own quadrature. A calculated curve counts only where it's positive, so the pair's attraction is left out. The nuclear stopping is the energy that the moving atom loses to one at rest, integrated over the impact area, and so is that area times half its loss in a head-on collision. It's for the elements' mean masses, and leaves out electronic stopping.", "values": [{"energy_eV": 100, "area_Å²": {"r²SCAN": 5.19, "LDA": 5.15, "PBE0": 5.21, "ωB97M-V": 5.23, "Hartree–Fock": 5.3, "MP2": 5.23, "CCSD(T)": 5.25, "ZBL": 5.66, "Kr–C": 4.96, "Molière": 5.39}, "formulas'_errors_in_%_of_r²SCAN's_area": {"ZBL": 9.0, "Kr–C": -4.6, "Molière": 3.7}, "nuclear_stopping": {"Pd on Ba": {"energy_in_the_laboratory_eV": 177, "eV_Å²": {"r²SCAN": 454.0, "ZBL": 494.0}}, "Ba on Pd": {"energy_in_the_laboratory_eV": 229, "eV_Å²": {"r²SCAN": 585.0, "ZBL": 638.0}}}}, {"energy_eV": 300, "area_Å²": {"r²SCAN": 3.49, "LDA": 3.47, "PBE0": 3.49, "ωB97M-V": 3.5, "Hartree–Fock": 3.54, "MP2": 3.51, "CCSD(T)": 3.52, "ZBL": 3.55, "Kr–C": 3.21, "Molière": 3.62}, "formulas'_errors_in_%_of_r²SCAN's_area": {"ZBL": 1.5, "Kr–C": -8.0, "Molière": 3.7}, "nuclear_stopping": {"Pd on Ba": {"energy_in_the_laboratory_eV": 532, "eV_Å²": {"r²SCAN": 915.0, "ZBL": 929.0}}, "Ba on Pd": {"energy_in_the_laboratory_eV": 687, "eV_Å²": {"r²SCAN": 1180.0, "ZBL": 1200.0}}}}, {"energy_eV": 1000, "area_Å²": {"r²SCAN": 2.03, "LDA": 2.01, "PBE0": 2.03, "ωB97M-V": 2.03, "Hartree–Fock": 2.05, "MP2": 2.03, "CCSD(T)": 2.04, "ZBL": 1.99, "Kr–C": 1.84, "Molière": 2.15}, "formulas'_errors_in_%_of_r²SCAN's_area": {"ZBL": -1.7, "Kr–C": -9.3, "Molière": 6.2}, "nuclear_stopping": {"Pd on Ba": {"energy_in_the_laboratory_eV": 1775, "eV_Å²": {"r²SCAN": 1770.0, "ZBL": 1740.0}}, "Ba on Pd": {"energy_in_the_laboratory_eV": 2290, "eV_Å²": {"r²SCAN": 2280.0, "ZBL": 2240.0}}}}, {"energy_eV": 3000, "area_Å²": {"r²SCAN": 1.1, "LDA": 1.09, "PBE0": 1.1, "ωB97M-V": 1.1, "Hartree–Fock": 1.1, "ZBL": 1.09, "Kr–C": 1.01, "Molière": 1.2}, "formulas'_errors_in_%_of_r²SCAN's_area": {"ZBL": -0.9, "Kr–C": -7.8, "Molière": 9.4}, "nuclear_stopping": {"Pd on Ba": {"energy_in_the_laboratory_eV": 5325, "eV_Å²": {"r²SCAN": 2870.0, "ZBL": 2850.0}}, "Ba on Pd": {"energy_in_the_laboratory_eV": 6871, "eV_Å²": {"r²SCAN": 3710.0, "ZBL": 3680.0}}}}]}, "electronic_states": {"about": "In r²SCAN. The screening is the energy as a share of the bare nuclei's repulsion. The spin is the excess of electrons with one spin over those with the other, or 2S. Where S² is well over S(S + 1), the determinant mixes several spin states, and its spin needn't be the true ground state's. Other methods' spins are given where their lowest configuration's differs. A dipole is positive if the second atom's end is. The next configuration's energy is over the lowest's, and is given only where one that was run lies within 1 eV. It has to differ in its numbers of σ, π, δ or φ electrons, or of doubly filled orbitals.", "values": [{"distance_Å": 0.35, "screening": 0.0881, "electrons": "38 σ, 40 π, 20 δ, 4 φ", "spin": 0, "S²": 0.0, "highest_filled_level_eV": -5.34, "dipole_D": 0.65, "starts_tried": 4}, {"distance_Å": 0.4, "screening": 0.07, "electrons": "38 σ, 40 π, 20 δ, 4 φ", "spin": 0, "S²": 0.0, "highest_filled_level_eV": -5.03, "dipole_D": 1.47, "starts_tried": 5}, {"distance_Å": 0.45, "screening": 0.0569, "electrons": "38 σ, 40 π, 20 δ, 4 φ", "spin": 0, "S²": 0.0, "highest_filled_level_eV": -4.22, "dipole_D": 3.49, "starts_tried": 9}, {"distance_Å": 0.5, "screening": 0.0467, "electrons": "37 σ, 41 π, 20 δ, 4 φ", "highest_filled_level_eV": -4.05, "dipole_D": 0.84, "next_configuration_eV": 0.56, "starts_tried": 20}, {"distance_Å": 0.6, "screening": 0.0314, "electrons": "38 σ, 42 π, 20 δ, 2 φ", "S²": 3.01, "highest_filled_level_eV": -4.91, "dipole_D": -1.65, "starts_tried": 27}, {"distance_Å": 0.7, "screening": 0.0213, "electrons": "39 σ, 44 π, 19 δ", "S²": 2.01, "highest_filled_level_eV": -3.34, "dipole_D": 2.25, "spin_in_other_methods": {"PBE0": 4, "ωB97M-V": 4, "Hartree–Fock": 4, "CCSD(T)": 4}, "next_configuration_eV": 0.07, "starts_tried": 32}, {"distance_Å": 0.8, "screening": 0.015, "electrons": "40 σ, 45 π, 17 δ", "S²": 2.03, "highest_filled_level_eV": -2.76, "dipole_D": 0.82, "spin_in_other_methods": {"Hartree–Fock": 4}, "next_configuration_eV": 0.28, "starts_tried": 25}, {"distance_Å": 0.9, "screening": 0.0106, "electrons": "42 σ, 44 π, 16 δ", "spin": 0, "S²": 0.0, "highest_filled_level_eV": -2.77, "dipole_D": -2.01, "next_configuration_eV": 0.68, "starts_tried": 16}, {"distance_Å": 1.0, "screening": 0.00731, "electrons": "42 σ, 44 π, 16 δ", "spin": 0, "S²": 0.0, "highest_filled_level_eV": -3.19, "dipole_D": 2.01, "starts_tried": 14}, {"distance_Å": 1.1, "screening": 0.00497, "electrons": "42 σ, 44 π, 16 δ", "spin": 0, "S²": 0.0, "highest_filled_level_eV": -3.26, "dipole_D": 4.05, "starts_tried": 12}, {"distance_Å": 1.2, "screening": 0.00337, "electrons": "42 σ, 44 π, 16 δ", "spin": 0, "S²": 0.0, "highest_filled_level_eV": -3.19, "dipole_D": 5.12, "starts_tried": 12}, {"distance_Å": 1.3, "screening": 0.00226, "electrons": "42 σ, 44 π, 16 δ", "spin": 0, "S²": 0.0, "highest_filled_level_eV": -3.11, "dipole_D": 5.67, "next_configuration_eV": 0.92, "starts_tried": 12}, {"distance_Å": 1.4, "screening": 0.0015, "electrons": "42 σ, 44 π, 16 δ", "spin": 0, "S²": 0.0, "highest_filled_level_eV": -3.06, "dipole_D": 5.91, "next_configuration_eV": 0.81, "starts_tried": 12}, {"distance_Å": 1.5, "screening": 0.00097, "electrons": "42 σ, 44 π, 16 δ", "spin": 0, "S²": 0.0, "highest_filled_level_eV": -3.04, "dipole_D": 5.94, "next_configuration_eV": 0.78, "starts_tried": 12}, {"distance_Å": 1.6, "screening": 0.000593, "electrons": "42 σ, 44 π, 16 δ", "spin": 0, "S²": 0.0, "highest_filled_level_eV": -3.05, "dipole_D": 5.87, "next_configuration_eV": 0.82, "starts_tried": 12}, {"distance_Å": 1.8, "screening": 0.00014, "electrons": "42 σ, 44 π, 16 δ", "spin": 0, "S²": 0.0, "highest_filled_level_eV": -3.12, "dipole_D": 5.66, "next_configuration_eV": 0.91, "starts_tried": 12}, {"screening": -7.84e-05, "electrons": "42 σ, 44 π, 16 δ", "spin": 0, "S²": 0.0, "highest_filled_level_eV": -3.23, "dipole_D": 5.6, "next_configuration_eV": 0.97, "starts_tried": 12}, {"distance_Å": 2.2, "screening": -0.000178, "electrons": "42 σ, 44 π, 16 δ", "spin": 0, "S²": 0.0, "highest_filled_level_eV": -3.32, "dipole_D": 5.69, "starts_tried": 15}]}, "convergence_with_the_basis": [{"distance_Å": 0.5, "r²SCAN_eV": {"double_zeta": 3520.8, "triple_zeta": 3465.0, "quadruple_zeta": 3439.1}, "triple_over_quadruple_in_%": 0.8}, {"distance_Å": 1.0, "r²SCAN_eV": {"double_zeta": 279.1, "triple_zeta": 271.1, "quadruple_zeta": 269.8}, "triple_over_quadruple_in_%": 0.5}, {"distance_Å": 1.5, "r²SCAN_eV": {"double_zeta": 24.86, "triple_zeta": 23.98, "quadruple_zeta": 23.71}, "triple_over_quadruple_in_%": 1.1}, {"distance_Å": 1.8, "r²SCAN_eV": {"double_zeta": 3.207, "triple_zeta": 2.885, "quadruple_zeta": 2.778}, "triple_over_quadruple_in_%": 3.9}], "against_VASP": {"about": "How close VASP's PAW files can come. These are other runs than those above: r²SCAN without spin and with Fermi smearing of 0.3 eV, for the pair and its atoms, so that both codes treat spin and occupations alike. The values are free energies. VASP had its PBE-made files, a cubic box of 11 Å and the stated cutoff. Its error is against PySCF with all electrons, and includes those of its frozen cores, its overlapping spheres, its cutoff and its box, and that of PySCF's basis. The box's reached 3.5% in tests with Cs, at 3 eV. VASP's error is given as a percentage only where the all-electron repulsion is over 3 eV. A null is a run that didn't converge or finish, as VASP's may not where its spheres overlap far.", "values": [{"distance_Å": 1.1, "all_electrons_eV": 168.1, "VASP_eV": {"Pd and Ba_sv at 400 eV": 166.0, "Pd_pv and Ba_sv at 400 eV": 230.0, "Pd_sv_GW and Ba_sv_GW at 900 eV": 172.9}, "error_in_%": {"Pd and Ba_sv at 400 eV": -1.3, "Pd_pv and Ba_sv at 400 eV": 36.8, "Pd_sv_GW and Ba_sv_GW at 900 eV": 2.8}}, {"distance_Å": 1.2, "all_electrons_eV": 104.4, "VASP_eV": {"Pd and Ba_sv at 400 eV": 117.9, "Pd_pv and Ba_sv at 400 eV": 156.3, "Pd_sv_GW and Ba_sv_GW at 900 eV": 108.0}, "error_in_%": {"Pd and Ba_sv at 400 eV": 12.9, "Pd_pv and Ba_sv at 400 eV": 49.7, "Pd_sv_GW and Ba_sv_GW at 900 eV": 3.5}}, {"distance_Å": 1.3, "all_electrons_eV": 64.96, "VASP_eV": {"Pd and Ba_sv at 400 eV": 83.42, "Pd_pv and Ba_sv at 400 eV": 103.8, "Pd_sv_GW and Ba_sv_GW at 900 eV": 66.85}, "error_in_%": {"Pd and Ba_sv at 400 eV": 28.4, "Pd_pv and Ba_sv at 400 eV": 59.8, "Pd_sv_GW and Ba_sv_GW at 900 eV": 2.9}}, {"distance_Å": 1.4, "all_electrons_eV": 40.16, "VASP_eV": {"Pd and Ba_sv at 400 eV": 56.34, "Pd_pv and Ba_sv at 400 eV": 66.77, "Pd_sv_GW and Ba_sv_GW at 900 eV": 40.97}, "error_in_%": {"Pd and Ba_sv at 400 eV": 40.3, "Pd_pv and Ba_sv at 400 eV": 66.3, "Pd_sv_GW and Ba_sv_GW at 900 eV": 2.0}}, {"distance_Å": 1.5, "all_electrons_eV": 24.31, "VASP_eV": {"Pd and Ba_sv at 400 eV": 36.28, "Pd_pv and Ba_sv at 400 eV": 41.39, "Pd_sv_GW and Ba_sv_GW at 900 eV": 24.63}, "error_in_%": {"Pd and Ba_sv at 400 eV": 49.2, "Pd_pv and Ba_sv at 400 eV": 70.3, "Pd_sv_GW and Ba_sv_GW at 900 eV": 1.3}}, {"distance_Å": 1.6, "all_electrons_eV": 14.07, "VASP_eV": {"Pd and Ba_sv at 400 eV": 22.26, "Pd_pv and Ba_sv at 400 eV": 24.61, "Pd_sv_GW and Ba_sv_GW at 900 eV": 14.19}, "error_in_%": {"Pd and Ba_sv at 400 eV": 58.2, "Pd_pv and Ba_sv at 400 eV": 74.9, "Pd_sv_GW and Ba_sv_GW at 900 eV": 0.8}}, {"distance_Å": 1.8, "all_electrons_eV": 3.224, "VASP_eV": {"Pd and Ba_sv at 400 eV": 6.763, "Pd_pv and Ba_sv at 400 eV": 7.202, "Pd_sv_GW and Ba_sv_GW at 900 eV": 3.245}, "error_in_%": {"Pd and Ba_sv at 400 eV": 109.8, "Pd_pv and Ba_sv at 400 eV": 123.4, "Pd_sv_GW and Ba_sv_GW at 900 eV": 0.6}}, {"distance_Å": 2.0, "all_electrons_eV": -1.098, "VASP_eV": {"Pd and Ba_sv at 400 eV": 0.484, "Pd_pv and Ba_sv at 400 eV": 0.598, "Pd_sv_GW and Ba_sv_GW at 900 eV": -1.081}}, {"distance_Å": 2.2, "all_electrons_eV": -2.641, "VASP_eV": {"Pd and Ba_sv at 400 eV": -1.894, "Pd_pv and Ba_sv at 400 eV": -1.839, "Pd_sv_GW and Ba_sv_GW at 900 eV": -2.618}}, {"distance_Å": 2.4, "all_electrons_eV": -3.035, "VASP_eV": {"Pd and Ba_sv at 400 eV": -2.676, "Pd_pv and Ba_sv at 400 eV": -2.639, "Pd_sv_GW and Ba_sv_GW at 900 eV": -3.005}}]}, "notes_on_the_results": {"doubts": ["At 0.8 Å a coupled-cluster amplitude is over 0.25, so one determinant describes the pair poorly, and MP2 and CCSD(T) are less sure there."]}, "run_times": ["a free atom's levels in PySCF, in r²SCAN and then Hartree–Fock, to choose its frozen core, 2 runs (1 atoms): 4 to 6 s each on 16 vCPUs (AMD EPYC).", "all-electron runs of a free atom in PySCF: a search of its configurations in r²SCAN, and then LDA, PBE0, ωB97M-V, Hartree–Fock, MP2 and CCSD(T), 2 runs (1 atoms): 75 to 113 s each on 16 vCPUs (AMD EPYC).", "all-electron runs of the pair at each distance in PySCF: a search of its configurations in r²SCAN, and then LDA, PBE0, ωB97M-V, Hartree–Fock, MP2 and CCSD(T) (2 atoms): 6,031 s on 32 vCPUs (AMD EPYC).", "a search of the pair's configurations, in all-electron Hartree–Fock in PySCF (2 atoms): 1,337 s on 32 vCPUs (AMD EPYC).", "all-electron runs of a free atom in PySCF, from each high-spin filling of its s and d orbitals: r²SCAN, LDA, PBE0, ωB97M-V, Hartree–Fock, MP2 and CCSD(T) (1 atoms): 77 s on 16 vCPUs (AMD EPYC).", "all-electron r²SCAN single points without spin in PySCF, of the pair and its atoms (2 atoms): 217 s on 16 vCPUs (Intel Xeon)."]}